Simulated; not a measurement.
{"formula": "RbAgYCl5", "space_group": "C2/c", "property": "effective masses", "method": {"name": "r²SCAN+rVV10 without spin–orbit coupling or phonons, as the bare bands' conductivity masses, averaged over each edge's carriers at 300 K", "program": "The DFT code and BoltzTraP2 26.3.1", "known_error": "We have no test on bands as narrow as its holes', whose masses depend strongly on the functional, and whose real carriers often hop as small polarons, while in our tests the electrons' masses of 12 semiconductors were 8% off HSE06's."}, "notes": ["A carrier's mass is the harmonic mean over directions.", "The distance to the next band is the least at one k-point, among the states within 0.1 eV of the edge.", "A density-of-states mass gives the effective density of states at 300 K, and can lie under the conductivity mass where a band isn't parabolic.", "The remaining notes are on the crystal's structure and ground state.", "r²SCAN+rVV10 puts Cu's and Ag's filled d levels too high, so such a compound's gap is typically 1 to 2 eV too narrow, and can close."], "structure": {"cell": {"a": 8.397, "b": 12.136, "c": 9.745, "beta": 106.89}, "sites": [["Rb", "4e", 0, 0.3557, 0.25], ["Ag", "4e", 0, 0.669, 0.25], ["Y", "4a", 0, 0, 0], ["Cl", "4e", 0, 0.0847, 0.25], ["Cl", "8f", 0.1128, 0.1938, 0.5991], ["Cl", "8f", 0.1897, 0.4364, 0.9643]], "relaxed_in": "r²SCAN+rVV10", "starting_structure": "a calculated one from the Alexandria database"}, "values": {"electron_mass_mₑ": 0.72, "electron_masses_by_direction_mₑ": {"at 11° from [101]": 0.52, "along b": 0.72, "at 20° from [10−1]": 1.1}, "electron_density_of_states_mass_mₑ": 0.7, "effective_density_of_conduction_states_at_300_K_per_cm3": 1.5e+19, "conduction_bottom_at": "Γ", "distance_to_the_next_conduction_band_eV": 0.37, "hole_mass_mₑ": 3.4, "hole_masses_by_direction_mₑ": {"at 2° from the normal to the bc plane": 2.6, "along b": 3.5, "at 2° from c": 4.6}, "hole_density_of_states_mass_mₑ": 2.7, "effective_density_of_valence_states_at_300_K_per_cm3": 1.1e+20, "valence_top_at": "Γ", "distance_to_the_next_valence_band_eV": 0.08}, "ground_state": {"method": "r²SCAN+rVV10", "program": "dft", "energy_above_hull_meV_per_atom": 52, "magnetic_order": "none"}, "run_times": {"this_property": ["r²SCAN+rVV10 single point with band energies, 5 runs (16 atoms, 3×3×3 k-mesh): from 12 s (bands at 39 k-points) to 34 s (bands at 320 k-points) on 16 vCPUs (Intel Xeon), summing to 2.1 min.", "BoltzTraP2, band interpolation and Boltzmann transport (16 atoms, 6 bands, 359 irreducible k-points): 5 s on 4 vCPUs (AMD EPYC).", "Together these used 34 vCPU-minutes."]}}